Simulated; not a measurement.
{"material": "amorphous SiO₂/largely crystalline HfO₂ with an oxide layer of 75% Lu and 25% Rb", "family": "dipole layers between amorphous silica and largely crystalline hafnia", "design": {"dopant": "Rb", "codopant": "Lu", "share": 75}, "added_cations_1e14_per_cm2": {"Lu": 5.44, "Rb": 1.81}, "method": "Learned potentials made this structure. NEP89 quenched the two films, and PET-MAD relaxed them, and then, with every mass set to 25 u, melted the middle of the stack at 5000 K, held it at 3200 K for 4.5 ps, cooled it to 1400 K in 9 ps and then to 100 K, and relaxed it. r²SCAN at 500 eV (PAW, Γ point, dipole correction) then relaxed it for up to 12 steps, towards 0.12 eV/Å. Atoms tagged 0 stayed where the potentials put them, and those tagged 2 moved as one body. The undoped stacks' and crystalline oxides' values were calculated beforehand in the DFT code, with the same PAW files. A threshold shift is the vacuum step of a blank, which is the same stack with a layer of HfO₂, less this stack's.", "check_against_measurements": "This method missed its check: for six elements, differences between mean shifts were 0.32 V off, where 0.25 was allowed and predicting no change gives 0.44. That supports a large change's direction, and not its size. The other quantities are unchecked. No measured shift was compared for Lu. No measured shift was compared for Rb.", "limits": "There is no silicon channel, gate metal or fixed charge, and the layer was put at the interface by hand. The potentials have no explicit long-range electrostatics. PET-MAD's energies favour large dipoles more than r²SCAN's do, so it probably exaggerates differences between layers. The slab's free faces can set its gap. The melt's height is fixed by an assumed volume for each oxide, which the added thickness mostly repeats.", "note": "This is one small glass. Its step scatters from glass to glass by 0.6 to 1.2 V, depending on the layer, so only the mean of many is a prediction. A state's shares are as the DFT code divides it among the atoms, and another division would give other shares.", "zero_of_the_shifts": "The blank only adds HfO₂ to HfO₂, which should shift nothing, yet its vacuum step lies 0.26 ± 0.05 V from that of the stack with no layer, for an unknown cause. So the zero of these shifts is unsure by about that much, and those from the blank were mostly more negative than the measured ones.", "threshold_shift_of_all_cells_V": {"mean": -0.663, "standard_error": 0.092, "cells": 127, "mean_from_the_stack_with_no_layer": -0.401}, "r2SCAN": {"vacuum_step_hafnia_less_silica_eV": 0.184, "slab_gap_eV": 3.531, "highest_filled_state_shares": {"O": 0.96, "Si": 0.0, "Hf": 0.04, "Lu": 0.0, "Rb": 0.0}, "lowest_empty_state_shares": {"O": 0.53, "Si": 0.05, "Hf": 0.09, "Lu": 0.32, "Rb": 0.02}, "threshold_shift_V": -1.772, "largest_force_left_eV_per_angstrom": 0.058, "dopants": {"Lu": {"effective_coordination_number": 4.97, "oxygen_bond_angstrom": 2.184, "share_of_its_oxygens_on_Si": 0.27, "share_of_its_oxygens_on_Hf": 0.64}, "Rb": {"effective_coordination_number": 8.05, "oxygen_bond_angstrom": 3.032, "share_of_its_oxygens_on_Si": 0.68, "share_of_its_oxygens_on_Hf": 0.32}}, "Si_O_Si_bridges": 44, "oxygens_on_one_Si": 8, "O_O_bonds": 0}, "structure_from_the_learned_potentials": {"cell_angstrom": [10.5, 10.5, 29.0], "elements": "O Si O O Si O O O O O O O Si Si O O Si Si O O Si O O O O O O Si Si O Si Si O Si Si Si O Si O O O Si Si O O O O O Si Si O O Si Si O O O O O O Si O O O O Si O O O O Si O O O O Hf O O Hf O O O O O O O Hf O O O O O O Hf O O O O Hf O O O Hf Hf O O Hf Hf O O O O O O O O Hf O Hf O Hf Hf O Hf O Hf O Hf O Hf Hf O Hf O O Hf O Hf Hf O O Hf O Hf O O O O O O Lu O Lu Rb Lu Lu Lu Rb Lu O O O", "tags": "111010100010011100000100100111111011000101011111000100100001010010110010122222112211112221212122112212111122211111121222122221212111212122211211111111111111111111", "positions_angstrom": [[2.154, 5.589, 9.726], [2.196, 6.663, 10.873], [0.031, 1.86, 10.025], [10.174, 3.996, 5.261], [6.646, 2.775, 11.286], [6.128, 1.006, 5.739], [5.859, 1.737, 10.287], [4.032, 7.667, 8.362], [0.287, 7.834, 7.577], [8.171, 8.088, 7.927], [9.246, 9.62, 17.804], [9.475, 1.37, 5.652], [5.433, 10.312, 6.633], [3.191, 4.378, 9.555], [9.575, 8.523, 9.977], [2.372, 8.615, 12.956], [9.619, 8.668, 8.327], [2.504, 10.096, 6.895], [2.319, 4.42, 5.64], [2.261, 8.677, 6.093], [0.765, 8.012, 6.033], [6.702, 6.686, 9.961], [1.303, 0.606, 6.522], [10.314, 9.224, 5.422], [9.631, 0.133, 11.496], [5.412, 8.695, 6.316], [7.575, 3.194, 5.563], [10.085, 2.814, 13.866], [3.844, 8.373, 12.2], [4.562, 4.787, 10.282], [1.037, 7.688, 13.106], [9.107, 1.308, 10.557], [10.301, 4.304, 9.919], [4.936, 7.294, 7.058], [5.949, 5.486, 10.838], [0.691, 3.148, 10.721], [6.409, 2.52, 7.865], [6.594, 1.3, 8.927], [6.242, 6.45, 7.505], [2.295, 3.215, 10.347], [8.523, 5.543, 8.485], [9.223, 9.09, 11.502], [10.264, 0.127, 6.306], [8.12, 0.952, 9.338], [8.898, 1.677, 14.043], [7.594, 2.115, 16.533], [6.051, 5.862, 12.379], [7.751, 8.964, 12.093], [9.132, 2.937, 5.97], [0.816, 5.0, 5.893], [6.099, 10.469, 8.116], [1.906, 8.029, 10.074], [6.217, 2.586, 6.24], [9.75, 4.507, 8.359], [3.646, 6.853, 11.6], [9.269, 3.171, 7.574], [0.504, 5.069, 7.491], [4.152, 6.164, 6.182], [0.719, 6.55, 5.329], [4.039, 9.209, 10.759], [3.755, 4.588, 6.412], [9.39, 4.278, 14.162], [2.544, 9.824, 8.487], [3.454, 4.271, 7.976], [1.142, 6.403, 12.067], [7.463, 6.754, 8.498], [5.875, 2.818, 12.658], [6.94, 4.202, 10.577], [3.888, 0.28, 6.492], [4.923, 3.544, 5.914], [3.232, 8.699, 9.4], [9.679, 10.195, 7.769], [1.818, 8.369, 16.802], [2.81, 2.454, 21.719], [0.084, 2.446, 21.914], [4.214, 7.695, 22.209], [2.842, 0.697, 23.67], [8.094, 0.698, 23.67], [2.419, 6.609, 16.029], [4.219, 4.207, 20.019], [0.078, 5.942, 21.918], [8.088, 4.196, 23.684], [3.67, 6.24, 14.662], [9.867, 2.098, 17.96], [1.27, 4.966, 16.069], [9.396, 4.598, 17.163], [9.461, 4.192, 22.209], [2.838, 4.194, 23.679], [0.404, 0.691, 23.728], [7.601, 6.266, 18.201], [2.802, 5.94, 21.722], [9.808, 7.141, 17.148], [8.052, 5.94, 21.724], [9.429, 5.991, 19.03], [8.061, 2.456, 21.723], [0.085, 9.44, 21.91], [9.246, 7.878, 19.89], [7.018, 0.945, 19.216], [1.552, 2.445, 23.301], [8.091, 7.693, 23.674], [2.141, 1.838, 17.242], [5.65, 7.7, 23.739], [7.863, 7.96, 16.8], [0.866, 3.316, 17.316], [0.448, 2.395, 15.199], [3.595, 6.292, 17.675], [4.214, 4.196, 22.208], [6.803, 2.448, 23.306], [5.331, 9.445, 21.917], [9.404, 0.631, 20.148], [4.266, 9.739, 17.546], [4.174, 0.899, 20.07], [1.012, 6.787, 19.192], [9.424, 4.222, 20.014], [6.703, 8.882, 18.37], [0.4, 7.694, 23.734], [8.62, 2.388, 19.533], [5.654, 0.696, 23.731], [9.466, 7.691, 22.206], [5.647, 4.196, 23.738], [0.569, 8.569, 18.297], [4.22, 0.698, 22.205], [2.839, 7.693, 23.676], [6.798, 5.946, 23.309], [5.335, 2.449, 21.916], [8.127, 9.678, 19.628], [5.328, 5.948, 21.923], [4.865, 7.94, 18.116], [2.809, 9.444, 21.721], [2.805, 5.734, 19.557], [9.847, 5.755, 15.511], [1.655, 4.261, 18.813], [1.551, 9.441, 23.301], [4.139, 7.442, 19.916], [8.061, 9.444, 21.722], [3.054, 0.572, 18.438], [0.397, 4.192, 23.735], [9.471, 0.693, 22.204], [6.801, 9.445, 23.303], [1.538, 10.052, 19.075], [0.758, 7.054, 14.569], [1.547, 5.94, 23.305], [7.748, 9.683, 15.645], [5.288, 2.543, 19.585], [5.022, 8.551, 13.265], [4.784, 2.007, 17.766], [10.199, 8.414, 12.618], [8.209, 2.284, 11.498], [0.402, 3.04, 12.38], [8.088, 6.67, 15.174], [6.673, 9.74, 13.748], [5.864, 7.496, 16.353], [9.311, 0.925, 16.201], [3.381, 2.878, 14.559], [7.208, 4.381, 17.18], [5.729, 6.27, 14.428], [6.109, 0.527, 16.976], [8.879, 5.818, 11.858], [6.936, 2.628, 14.446], [5.794, 0.878, 14.818], [6.968, 3.52, 19.072], [6.16, 4.384, 15.357]]}, "structure_after_r2SCAN": {"cell_angstrom": [10.5, 10.5, 29.0], "elements": "O Si O O Si O O O O O O O Si Si O O Si Si O O Si O O O O O O Si Si O Si Si O Si Si Si O Si O O O Si Si O O O O O Si Si O O Si Si O O O O O O Si O O O O Si O O O O Si O O O O Hf O O Hf O O O O O O O Hf O O O O O O Hf O O O O Hf O O O Hf Hf O O Hf Hf O O O O O O O O Hf O Hf O Hf Hf O Hf O Hf O Hf O Hf Hf O Hf O O Hf O Hf Hf O O Hf O Hf O O O O O O Lu O Lu Rb Lu Lu Lu Rb Lu O O O", "tags": "111010100010011100000100100111111011000101011111000100100001010010110010122222112211112221212122112212111122211111121222122221212111212122211211111111111111111111", "positions_angstrom": [[2.22, 5.56, 9.793], [2.338, 6.682, 10.884], [0.068, 1.873, 9.875], [10.174, 3.996, 5.261], [6.721, 2.829, 11.218], [6.128, 1.006, 5.739], [5.888, 1.755, 10.292], [4.032, 7.667, 8.362], [0.287, 7.834, 7.577], [8.171, 8.088, 7.927], [9.696, 9.716, 17.567], [9.475, 1.37, 5.652], [5.433, 10.312, 6.633], [3.254, 4.361, 9.554], [9.662, 8.511, 9.958], [2.582, 8.732, 12.864], [9.619, 8.668, 8.327], [2.504, 10.096, 6.895], [2.319, 4.42, 5.64], [2.261, 8.677, 6.093], [0.765, 8.012, 6.033], [6.71, 6.731, 9.943], [1.303, 0.606, 6.522], [10.314, 9.224, 5.422], [9.72, 0.184, 11.401], [5.412, 8.695, 6.316], [7.575, 3.194, 5.563], [10.34, 2.864, 13.721], [4.038, 8.436, 12.114], [4.622, 4.758, 10.29], [1.256, 7.814, 13.063], [9.16, 1.338, 10.463], [10.348, 4.306, 9.882], [4.936, 7.294, 7.058], [6.018, 5.486, 10.795], [0.777, 3.126, 10.594], [6.409, 2.52, 7.865], [6.594, 1.3, 8.927], [6.242, 6.45, 7.505], [2.37, 3.139, 10.212], [8.523, 5.543, 8.485], [9.382, 9.131, 11.467], [10.264, 0.127, 6.306], [8.125, 0.944, 9.298], [9.185, 1.713, 13.868], [7.995, 2.266, 16.341], [6.219, 5.854, 12.317], [7.929, 8.933, 12.064], [9.132, 2.937, 5.97], [0.816, 5.0, 5.893], [6.099, 10.469, 8.116], [1.98, 8.028, 10.084], [6.217, 2.586, 6.24], [9.75, 4.507, 8.359], [3.823, 6.912, 11.515], [9.269, 3.171, 7.574], [0.504, 5.069, 7.491], [4.152, 6.164, 6.182], [0.719, 6.55, 5.329], [4.146, 9.271, 10.668], [3.755, 4.588, 6.412], [9.624, 4.314, 14.025], [2.544, 9.824, 8.487], [3.454, 4.271, 7.976], [1.324, 6.463, 12.113], [7.463, 6.754, 8.498], [6.0, 2.942, 12.606], [7.014, 4.224, 10.447], [3.888, 0.28, 6.492], [4.923, 3.544, 5.914], [3.271, 8.721, 9.388], [9.679, 10.195, 7.769], [2.271, 8.483, 16.627], [3.328, 2.58, 21.447], [0.602, 2.572, 21.641], [4.732, 7.821, 21.937], [3.36, 0.823, 23.398], [8.612, 0.824, 23.398], [2.756, 6.684, 15.896], [4.706, 4.346, 19.755], [0.596, 6.068, 21.646], [8.606, 4.322, 23.412], [3.962, 6.427, 14.486], [10.324, 2.188, 17.723], [1.63, 5.013, 15.784], [9.804, 4.7, 17.002], [9.979, 4.318, 21.937], [3.356, 4.32, 23.407], [0.921, 0.817, 23.456], [8.013, 6.415, 17.986], [3.32, 6.066, 21.45], [10.23, 7.234, 16.938], [8.569, 6.066, 21.451], [9.866, 6.11, 18.824], [8.579, 2.582, 21.451], [0.603, 9.566, 21.638], [9.753, 8.023, 19.639], [7.489, 1.067, 18.954], [2.07, 2.571, 23.029], [8.609, 7.819, 23.402], [2.59, 1.939, 16.942], [6.168, 7.826, 23.467], [8.302, 8.068, 16.599], [1.308, 3.402, 17.08], [0.764, 2.451, 14.998], [4.072, 6.404, 17.436], [4.732, 4.322, 21.936], [7.321, 2.574, 23.034], [5.849, 9.571, 21.645], [9.87, 0.744, 19.882], [4.684, 9.895, 17.309], [4.664, 1.0, 19.806], [1.474, 6.857, 18.914], [9.938, 4.326, 19.758], [7.124, 9.018, 18.149], [0.918, 7.82, 23.462], [9.093, 2.512, 19.297], [6.172, 0.822, 23.459], [9.984, 7.817, 21.934], [6.165, 4.322, 23.466], [1.01, 8.686, 18.108], [4.738, 0.824, 21.933], [3.357, 7.819, 23.404], [7.316, 6.072, 23.037], [5.853, 2.575, 21.644], [8.587, 9.805, 19.39], [5.845, 6.074, 21.65], [5.284, 8.093, 17.87], [3.326, 9.57, 21.448], [3.29, 5.841, 19.308], [10.209, 5.818, 15.342], [2.175, 4.355, 18.524], [2.069, 9.567, 23.029], [4.61, 7.578, 19.665], [8.578, 9.57, 21.45], [3.487, 0.721, 18.202], [0.915, 4.318, 23.463], [9.989, 0.819, 21.932], [7.319, 9.571, 23.031], [1.982, 10.189, 18.833], [1.038, 7.239, 14.54], [2.065, 6.066, 23.033], [8.151, 9.832, 15.506], [5.742, 2.672, 19.356], [5.242, 8.63, 13.128], [5.216, 2.167, 17.545], [10.424, 8.538, 12.561], [8.282, 2.327, 11.41], [0.586, 3.045, 12.23], [8.462, 6.757, 14.979], [6.909, 9.754, 13.74], [6.278, 7.723, 16.073], [9.695, 1.015, 16.007], [3.676, 2.706, 14.3], [7.617, 4.496, 16.995], [6.02, 6.35, 14.34], [6.534, 0.64, 16.843], [9.006, 5.915, 11.771], [7.258, 2.727, 14.294], [6.132, 0.972, 14.687], [7.431, 3.65, 18.885], [6.481, 4.485, 15.228]]}, "run_times": ["melt and quench of 2 cells with the learned potential PET-MAD, 64 runs (162 atoms): 2,003 to 5,338 s each on 4 vCPUs (AMD EPYC, Intel Xeon).", "r²SCAN relaxation, 128 runs (162 atoms): 145 to 901 s each on 16 vCPUs (AMD EPYC, Intel Xeon).", "HSE06 single point, 4 runs (162 atoms): 586 to 920 s each on 16 vCPUs (AMD EPYC, Intel Xeon)."]}